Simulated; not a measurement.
{"formula": "Cs2KCd2Br7", "space_group": "I4/mmm", "property": "spin–orbit splittings at the band edges", "method": {"name": "r²SCAN with spin–orbit coupling", "program": "dft", "known_error": "In our tests on 11 semiconductors with no atom heavier than tellurium, r²SCAN's split-off energies were typically 5% under the measured ones (in Carrier and Wei, arXiv:cond-mat/0403409), while its gaps are usually too narrow, and its spin splittings have had only one test against measurement (Sakano et al., arXiv:1205.3005)."}, "notes": ["The bands, and so the gap, were made self-consistent with spin–orbit coupling, with no atom moved.", "The crystal has an inversion, which with time reversal keeps every level twofold, so no band's spins are split.", "Coordinates of k are in the reciprocal axes of the conventional cell.", "The remaining notes are on the crystal's structure and ground state.", "The gap of a halide in r²SCAN+rVV10 is typically 25 to 35% too narrow, by our tests."], "values": {"r²SCAN_gap_without_the_coupling_eV": 2.15, "r²SCAN_gap_with_the_coupling_eV": 2.08, "valence_top_at": "near k = (0.42, 0.42, 0.17)", "conduction_bottom_at": "Γ", "valence_spin_splitting_meV": 0, "valence_spin_splitting_coefficient_α_eV_Å": 0, "conduction_spin_splitting_meV": 0, "conduction_spin_splitting_coefficient_α_eV_Å": 0}, "structure": {"cell": {"a": 5.475, "c": 28.164}, "sites": [["Cs", "4e", 0, 0, 0.1784], ["K", "2a", 0, 0, 0], ["Cd", "4e", 0, 0, 0.4014], ["Br", "2b", 0, 0, 0.5], ["Br", "4e", 0, 0, 0.3056], ["Br", "8g", 0, 0.5, 0.0901]], "relaxed_in": "r²SCAN+rVV10", "starting_structure": "a calculated one from the Alexandria database"}, "ground_state": {"method": "r²SCAN+rVV10", "program": "dft", "energy_above_hull_meV_per_atom": 40, "magnetic_order": "none"}, "notes_on_the_results": {"notes": ["Without the coupling, neither edge is a threefold level that lies clear of the other bands, so no split-off energy is given."]}, "run_times": {"this_property": ["r²SCAN single point, 2 runs (12 atoms): 8 s (25 k-points) and 13 s (100 k-points) on 4 vCPUs (Intel Xeon).", "r²SCAN single point with band energies, 2 runs (12 atoms, 25 k-points): 10 s (bands at 10 k-points) and 19 s (bands at 30 k-points) on 4 vCPUs (Intel Xeon).", "r²SCAN+SOC single point with band energies (12 atoms, 25 k-points, with a search for the band edges over many further k-points): 10 s on 16 vCPUs (Intel Xeon).", "Together these used 6.0 vCPU-minutes."]}}